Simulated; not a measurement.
{"material": "amorphous Mg₁O₀.₇₃N₀.₁₈ on InAlAs₂", "family": "amorphous insulators on silicon, germanium and other cubic channels", "design": {"channel": "InAlAs2", "host": "Mg", "guest": null, "share": 0.3, "nitrogen": 0.2}, "what": "one periodic stack of amorphous Mg₁O₀.₇₃N₀.₁₈ and InAlAs₂(001), with two interfaces", "formula": "Al24In24Mg98As40N20O80", "method": "A stack is periodic, with two abrupt interfaces on InAlAs₂(001), and has no native oxide, interlayer, hydrogen or fixed charge. Both of the channel's faces end in Al and In. The insulator has just enough extra anions to take the electrons of the faces' cut bonds. The channel is an unstrained, ordered cell of eight atoms, and not a random alloy. The insulator was melted and quenched between the faces by the learned potential PET-MAD, with every mass set to 25 u, under restraints that keep the channel whole, its back bonds free of anions, the anions apart and the film unpolarised. Then r²SCAN relaxed it for up to about eight steps at one k-point, with the channel's inner planes held, and lined up the two sides by the potentials at their atoms. The insulator's edges are medians over 6 cells of the glass alone, which PET-MAD quenched and r²SCAN relaxed. They are from PBE0 with 1/ε∞ of exact exchange, in one snapshot of PET-MAD's zero-point and 300 K vibrations. The channel's edges are HSE06's at r²SCAN's lattice, with the valence edge raised as spin–orbit coupling raises r²SCAN's. The code is our DFT code, but for the channel's lattice and spin–orbit shift and the glass's ε∞, which are VASP's.", "check_against_measurements": {"summary": "This method failed its check, against internal photoemission from one group on 12 channels and photoemission from seven groups on silicon. Between channels, a change in the insulator's conduction edge over the channel's valence edge was 0.68 eV off (root mean square), where 0.5 was allowed and predicting no change gives 0.70. A change of insulator was 0.69 eV off for electrons, against 0.64, and 0.87 for holes, against 0.92. Without silica, both were about twice as far off as predicting no change. Against internal photoemission, the conduction edges of insulators other than silica lay 0.5 eV too low on silicon, on average, and 0.5 eV too high on germanium. Barriers for holes were 0.7 eV too high on average, and Al₂O₃'s and HfO₂'s on silicon 0.9 to 2.3 eV too high. Nine of the alloy channels weren't compared, SiGe among them. The channel's gap, which the barrier for electrons subtracts, is unchecked, as are the density, the permittivity and the bonds.", "properties": {}}, "caveats": ["The potential feels no long-range field, and it sets where the ions near the interface end up, and so the interface's dipole. Melting eight pairs again in r²SCAN moved their mean barriers by up to 0.7 eV, and the standard errors leave that out.", "A stack has a gap if r²SCAN gives it over 0.3 eV at its one k-point. The others are averaged in, and the mean is unsound if they are the majority.", "By our own rule, a cell is partly crystallised if its cations' strongest Bragg peak is over half a perfect crystal's. Glassy ones have 0.15 to 0.4 of it, and some lie between.", "The hybrid's gaps of these glasses can miss those of real films by about 2 eV either way. Silica's is 9.9 eV against a measured 8.9 (Afanas'ev and Stesmans, 2000)."], "this_stack": {"electron_barrier_ev": 0.756, "hole_barrier_ev": 1.701, "r2scan_gap_at_one_k_point_ev": 1.76}, "mean_of_all_stacks": {"electron_barrier_ev": 0.876, "hole_barrier_ev": 1.582, "percent_with_a_gap": 100.0}, "partly_crystallised": false, "strongest_bragg_peak_of_the_cations": 0.145, "mean_atom_of_the_channel_faces": {"bonds_to_insulator_anions": 2.0, "bonds_to_insulator_cations": 0.625, "bonds_along_the_face": 0.0, "share_with_under_four_bonds": 0.0}, "largest_force_left_ev_angstrom": 0.043, "quench_ps": 13.8, "structure_from_learned_potential": {"lattice_angstrom": [[11.771, 0.0, 0.0], [0.0, 11.771, 0.0], [0.0, 0.0, 34.573]], "sites_fractional": [["Al", 0.0168, 0.043, 0.4349], ["In", 0.2546, 0.2469, 0.428], ["Al", 0.0316, 0.5089, 0.4211], ["In", 0.2347, 0.7305, 0.4295], ["Al", 0.5388, 0.9945, 0.4277], ["In", 0.7055, 0.2416, 0.4243], ["Al", 0.5141, 0.543, 0.4209], ["In", 0.739, 0.7295, 0.4314], ["As", 0.1261, 0.368, 0.3807], ["As", 0.4005, 0.123, 0.3888], ["As", 0.1084, 0.8833, 0.3919], ["As", 0.3827, 0.6469, 0.3799], ["As", 0.6081, 0.388, 0.3793], ["As", 0.8846, 0.1406, 0.3884], ["As", 0.6292, 0.8656, 0.3819], ["As", 0.8914, 0.6269, 0.3854], ["Al", 0.9995, 0.2512, 0.3405], ["In", 0.2527, 0.0002, 0.3449], ["Al", 0.0014, 0.7551, 0.3429], ["In", 0.2557, 0.5045, 0.34], ["Al", 0.4992, 0.2517, 0.3407], ["In", 0.7578, 0.0051, 0.3422], ["Al", 0.5059, 0.7584, 0.3385], ["In", 0.7583, 0.5039, 0.3406], ["As", 0.1142, 0.125, 0.2979], ["As", 0.3858, 0.375, 0.2979], ["As", 0.1142, 0.625, 0.2979], ["As", 0.3858, 0.875, 0.2979], ["As", 0.6142, 0.125, 0.2979], ["As", 0.8858, 0.375, 0.2979], ["As", 0.6142, 0.625, 0.2979], ["As", 0.8858, 0.875, 0.2979], ["Al", 0.0, 0.0, 0.2553], ["In", 0.25, 0.25, 0.2553], ["Al", 0.0, 0.5, 0.2553], ["In", 0.25, 0.75, 0.2553], ["Al", 0.5, 0.0, 0.2553], ["In", 0.75, 0.25, 0.2553], ["Al", 0.5, 0.5, 0.2553], ["In", 0.75, 0.75, 0.2553], ["As", 0.1142, 0.375, 0.2128], ["As", 0.3858, 0.125, 0.2128], ["As", 0.1142, 0.875, 0.2128], ["As", 0.3858, 0.625, 0.2128], ["As", 0.6142, 0.375, 0.2128], ["As", 0.8858, 0.125, 0.2128], ["As", 0.6142, 0.875, 0.2128], ["As", 0.8858, 0.625, 0.2128], ["Al", 0.0, 0.25, 0.1702], ["In", 0.25, 0.0, 0.1702], ["Al", 0.0, 0.75, 0.1702], ["In", 0.25, 0.5, 0.1702], ["Al", 0.5, 0.25, 0.1702], ["In", 0.75, 0.0, 0.1702], ["Al", 0.5, 0.75, 0.1702], ["In", 0.75, 0.5, 0.1702], ["As", 0.1142, 0.125, 0.1277], ["As", 0.3858, 0.375, 0.1277], ["As", 0.1142, 0.625, 0.1277], ["As", 0.3858, 0.875, 0.1277], ["As", 0.6142, 0.125, 0.1277], ["As", 0.8858, 0.375, 0.1277], ["As", 0.6142, 0.625, 0.1277], ["As", 0.8858, 0.875, 0.1277], ["Al", 0.9985, 0.0018, 0.0848], ["In", 0.2456, 0.2541, 0.0843], ["Al", 0.9968, 0.5091, 0.0831], ["In", 0.2487, 0.75, 0.0855], ["Al", 0.5015, 0.0006, 0.0846], ["In", 0.7492, 0.2484, 0.0847], ["Al", 0.5006, 0.5023, 0.0855], ["In", 0.7519, 0.746, 0.0829], ["As", 0.1115, 0.385, 0.0399], ["As", 0.3865, 0.1309, 0.043], ["As", 0.1165, 0.8778, 0.0422], ["As", 0.3871, 0.633, 0.0414], ["As", 0.6142, 0.3786, 0.0449], ["As", 0.874, 0.1104, 0.0406], ["As", 0.6134, 0.8737, 0.0406], ["As", 0.8924, 0.6344, 0.0347], ["Al", 0.9757, 0.2567, 0.0051], ["In", 0.265, 0.9921, 0.0022], ["Al", 0.0028, 0.7871, 0.9899], ["In", 0.271, 0.4929, 0.9982], ["Al", 0.4981, 0.2578, 0.9987], ["In", 0.7674, 0.9515, 0.9909], ["Al", 0.4777, 0.7757, 0.9951], ["In", 0.7607, 0.4857, 0.9993], ["Mg", 0.2129, 0.7617, 0.53], ["N", 0.7274, 0.0842, 0.6195], ["Mg", 0.7046, 0.4468, 0.8113], ["Mg", 0.5212, 0.3463, 0.7766], ["Mg", 0.4616, 0.0237, 0.5083], ["Mg", 0.1246, 0.1282, 0.5874], ["O", 0.234, 0.3412, 0.4795], ["O", 0.0767, 0.7247, 0.9525], ["Mg", 0.5469, 0.0069, 0.957], ["O", 0.3302, 0.7357, 0.6651], ["Mg", 0.6569, 0.7232, 0.9306], ["N", 0.5955, 0.3317, 0.6728], ["Mg", 0.982, 0.0009, 0.858], ["O", 0.6653, 0.0533, 0.7075], ["Mg", 0.9303, 0.1909, 0.786], ["Mg", 0.4459, 0.6174, 0.5613], ["Mg", 0.7893, 0.9547, 0.8179], ["Mg", 0.0949, 0.3904, 0.8723], ["O", 0.6374, 0.4994, 0.8587], ["O", 0.9043, 0.2936, 0.5185], ["Mg", 0.8304, 0.0959, 0.692], ["Mg", 0.0006, 0.6987, 0.637], ["Mg", 0.0019, 0.3384, 0.564], ["Mg", 0.1856, 0.6747, 0.7506], ["Mg", 0.2289, 0.3891, 0.7012], ["O", 0.4074, 0.3793, 0.8144], ["Mg", 0.1444, 0.1557, 0.9173], ["O", 0.326, 0.105, 0.5206], ["O", 0.8488, 0.9332, 0.6808], ["Mg", 0.6395, 0.1251, 0.5705], ["Mg", 0.7208, 0.4417, 0.5745], ["O", 0.7131, 0.7149, 0.7228], ["Mg", 0.5419, 0.1906, 0.9077], ["O", 0.6011, 0.726, 0.8004], ["O", 0.1952, 0.0077, 0.9436], ["Mg", 0.0391, 0.9049, 0.5775], ["O", 0.5623, 0.7575, 0.8831], ["Mg", 0.643, 0.4719, 0.7091], ["O", 0.0998, 0.0481, 0.6855], ["Mg", 0.3409, 0.8651, 0.7557], ["O", 0.9021, 0.2275, 0.6657], ["Mg", 0.6909, 0.1632, 0.8365], ["O", 0.4023, 0.3612, 0.9795], ["Mg", 0.994, 0.3683, 0.939], ["Mg", 0.9527, 0.8431, 0.5062], ["Mg", 0.0098, 0.0412, 0.9566], ["Mg", 0.5044, 0.5039, 0.9607], ["Mg", 0.3542, 0.6095, 0.7065], ["Mg", 0.757, 0.7116, 0.7772], ["N", 0.6683, 0.4549, 0.9488], ["O", 0.4122, 0.9005, 0.9748], ["O", 0.5077, 0.8697, 0.7321], ["Mg", 0.4991, 0.77, 0.6752], ["Mg", 0.1315, 0.5781, 0.572], ["Mg", 0.817, 0.985, 0.5745], ["O", 0.8739, 0.8742, 0.8592], ["Mg", 0.4923, 0.0323, 0.7157], ["O", 0.1247, 0.9081, 0.5273], ["Mg", 0.8379, 0.8485, 0.9152], ["Mg", 0.3328, 0.2702, 0.8498], ["Mg", 0.6719, 0.1885, 0.7469], ["O", 0.6436, 0.0832, 0.4491], ["O", 0.2872, 0.7803, 0.9088], ["O", 0.2677, 0.3139, 0.7489], ["O", 0.84, 0.185, 0.7401], ["Mg", 0.8702, 0.1814, 0.6126], ["O", 0.3943, 0.887, 0.811], ["O", 0.1084, 0.1914, 0.533], ["Mg", 0.8274, 0.6522, 0.6856], ["Mg", 0.848, 0.4991, 0.7539], ["Mg", 0.6661, 0.6632, 0.6156], ["N", 0.2806, 0.6852, 0.5794], ["Mg", 0.0559, 0.5622, 0.4969], ["Mg", 0.6058, 0.9212, 0.8833], ["Mg", 0.988, 0.6265, 0.9184], ["O", 0.3366, 0.4584, 0.6541], ["Mg", 0.0667, 0.322, 0.4919], ["O", 0.7078, 0.213, 0.8922], ["Mg", 0.4451, 0.0231, 0.8393], ["Mg", 0.4344, 0.2577, 0.689], ["Mg", 0.7529, 0.4977, 0.9], ["O", 0.1529, 0.8877, 0.7707], ["N", 0.8217, 0.4709, 0.6975], ["O", 0.4463, 0.3138, 0.8903], ["O", 0.8648, 0.1106, 0.8312], ["N", 0.598, 0.6222, 0.4581], ["Mg", 0.3431, 0.1764, 0.7651], ["Mg", 0.8739, 0.1996, 0.8825], ["Mg", 0.2521, 0.8268, 0.6201], ["N", 0.7909, 0.8029, 0.4837], ["Mg", 0.5545, 0.8844, 0.7892], ["O", 0.0914, 0.277, 0.612], ["Mg", 0.6551, 0.6618, 0.8501], ["Mg", 0.9862, 0.7925, 0.7542], ["Mg", 0.1302, 0.8285, 0.9075], ["N", 0.5792, 0.1751, 0.9651], ["Mg", 0.996, 0.4062, 0.6375], ["Mg", 0.2728, 0.2635, 0.5284], ["Mg", 0.3194, 0.4919, 0.483], ["O", 0.9464, 0.006, 0.4782], ["O", 0.4538, 0.1025, 0.6653], ["O", 0.9916, 0.0952, 0.903], ["Mg", 0.7098, 0.9334, 0.6465], ["O", 0.8923, 0.8437, 0.5617], ["Mg", 0.9379, 0.1213, 0.5241], ["O", 0.2506, 0.0267, 0.6102], ["O", 0.5092, 0.0187, 0.5623], ["N", 0.0881, 0.5514, 0.6285], ["O", 0.1303, 0.1262, 0.4521], ["O", 0.612, 0.4877, 0.764], ["O", 0.1459, 0.4343, 0.8206], ["N", 0.622, 0.0013, 0.8282], ["O", 0.9718, 0.4506, 0.4637], ["Mg", 0.4903, 0.3787, 0.569], ["O", 0.0961, 0.1404, 0.7829], ["O", 0.5429, 0.743, 0.5359], ["O", 0.4337, 0.476, 0.5263], ["O", 0.0583, 0.2104, 0.9655], ["O", 0.9645, 0.3759, 0.7706], ["Mg", 0.1292, 0.3178, 0.7778], ["O", 0.6323, 0.2965, 0.5565], ["Mg", 0.5448, 0.6488, 0.7509], ["O", 0.8729, 0.3379, 0.9787], ["Mg", 0.1349, 0.7845, 0.8262], ["O", 0.5191, 0.5936, 0.6941], ["O", 0.5182, 0.6779, 0.9592], ["Mg", 0.5044, 0.4776, 0.6485], ["O", 0.9344, 0.3504, 0.887], ["N", 0.679, 0.9015, 0.9384], ["Mg", 0.9185, 0.3224, 0.7152], ["O", 0.311, 0.705, 0.4848], ["O", 0.0832, 0.8393, 0.6259], ["O", 0.0654, 0.679, 0.7891], ["Mg", 0.9028, 0.7047, 0.8508], ["O", 0.8351, 0.8628, 0.7725], ["N", 0.3605, 0.5923, 0.8586], ["Mg", 0.3288, 0.3645, 0.9254], ["O", 0.8359, 0.6625, 0.6223], ["Mg", 0.2205, 0.6072, 0.9], ["O", 0.1359, 0.5881, 0.4469], ["N", 0.8133, 0.6657, 0.9026], ["Mg", 0.6866, 0.6814, 0.5096], ["Mg", 0.0605, 0.5528, 0.6908], ["Mg", 0.2596, 0.3338, 0.6224], ["Mg", 0.4151, 0.7184, 0.8204], ["Mg", 0.3719, 0.0993, 0.5795], ["O", 0.7877, 0.5544, 0.5342], ["Mg", 0.8849, 0.6755, 0.564], ["Mg", 0.7373, 0.2419, 0.5162], ["Mg", 0.6109, 0.1538, 0.6573], ["N", 0.923, 0.8985, 0.9659], ["N", 0.9928, 0.7198, 0.6996], ["Mg", 0.3395, 0.9297, 0.9217], ["O", 0.0676, 0.6998, 0.8724], ["O", 0.3276, 0.1274, 0.8212], ["O", 0.2131, 0.2833, 0.8923], ["Mg", 0.1996, 0.0194, 0.8132], ["O", 0.1321, 0.931, 0.8556], ["O", 0.0989, 0.4465, 0.536], ["O", 0.4768, 0.9189, 0.4661], ["Mg", 0.7114, 0.2821, 0.9484], ["O", 0.3536, 0.2742, 0.5793], ["O", 0.4364, 0.4453, 0.4474], ["Mg", 0.4237, 0.6874, 0.9052], ["N", 0.7625, 0.0807, 0.5302], ["Mg", 0.5583, 0.4486, 0.4869], ["O", 0.8579, 0.3611, 0.6029], ["Mg", 0.4777, 0.4556, 0.8596], ["Mg", 0.8335, 0.4374, 0.4932], ["O", 0.699, 0.3503, 0.4756], ["O", 0.4674, 0.0232, 0.8992], ["O", 0.0418, 0.6822, 0.534], ["O", 0.262, 0.2415, 0.6702], ["O", 0.331, 0.5307, 0.9403], ["Mg", 0.746, 0.8841, 0.7232], ["N", 0.5741, 0.5225, 0.5971], ["N", 0.8373, 0.5828, 0.8067], ["O", 0.4965, 0.2053, 0.7435], ["O", 0.3164, 0.0324, 0.7326], ["Mg", 0.7636, 0.981, 0.4821], ["Mg", 0.284, 0.0739, 0.6671], ["O", 0.669, 0.2819, 0.798], ["Mg", 0.013, 0.9014, 0.6733], ["O", 0.0636, 0.3711, 0.6904], ["Mg", 0.0115, 0.525, 0.8043], ["Mg", 0.3017, 0.5092, 0.8086], ["Mg", 0.4756, 0.7535, 0.4819], ["N", 0.5988, 0.8148, 0.6301], ["O", 0.0913, 0.4931, 0.9184], ["O", 0.2038, 0.5487, 0.7162], ["N", 0.3564, 0.6723, 0.765], ["Mg", 0.1463, 0.0335, 0.7387], ["O", 0.9693, 0.067, 0.5827], ["Mg", 0.1753, 0.0533, 0.5034], ["Mg", 0.7639, 0.3588, 0.6549], ["Mg", 0.2621, 0.6018, 0.634], ["Mg", 0.5443, 0.8609, 0.5774], ["Mg", 0.0847, 0.2122, 0.6689]]}, "structure_after_r2scan": {"lattice_angstrom": [[11.771, 0.0, 0.0], [0.0, 11.771, 0.0], [0.0, 0.0, 34.573]], "sites_fractional": [["Al", 0.0085, 0.0313, 0.4337], ["In", 0.2431, 0.2299, 0.4275], ["Al", 0.029, 0.5004, 0.422], ["In", 0.2265, 0.7247, 0.4302], ["Al", 0.5354, 0.9912, 0.4266], ["In", 0.7025, 0.2378, 0.4231], ["Al", 0.5058, 0.5352, 0.4202], ["In", 0.7296, 0.7214, 0.4312], ["As", 0.1235, 0.3617, 0.381], ["As", 0.3976, 0.1193, 0.3881], ["As", 0.1026, 0.8751, 0.3909], ["As", 0.3767, 0.6449, 0.3802], ["As", 0.6065, 0.3853, 0.3788], ["As", 0.8826, 0.1389, 0.3879], ["As", 0.626, 0.8609, 0.3812], ["As", 0.8906, 0.6231, 0.3864], ["Al", 0.9971, 0.249, 0.3402], ["In", 0.2494, 0.9959, 0.345], ["Al", 0.998, 0.7507, 0.3426], ["In", 0.2528, 0.5006, 0.3405], ["Al", 0.4972, 0.2498, 0.3404], ["In", 0.7554, 0.0024, 0.3424], ["Al", 0.5018, 0.7549, 0.3386], ["In", 0.7572, 0.5022, 0.3407], ["As", 0.1142, 0.125, 0.2979], ["As", 0.3858, 0.375, 0.2979], ["As", 0.1142, 0.625, 0.2979], ["As", 0.3858, 0.875, 0.2979], ["As", 0.6142, 0.125, 0.2979], ["As", 0.8858, 0.375, 0.2979], ["As", 0.6142, 0.625, 0.2979], ["As", 0.8858, 0.875, 0.2979], ["Al", 0.0, 0.0, 0.2553], ["In", 0.25, 0.25, 0.2553], ["Al", 0.0, 0.5, 0.2553], ["In", 0.25, 0.75, 0.2553], ["Al", 0.5, 0.0, 0.2553], ["In", 0.75, 0.25, 0.2553], ["Al", 0.5, 0.5, 0.2553], ["In", 0.75, 0.75, 0.2553], ["As", 0.1142, 0.375, 0.2128], ["As", 0.3858, 0.125, 0.2128], ["As", 0.1142, 0.875, 0.2128], ["As", 0.3858, 0.625, 0.2128], ["As", 0.6142, 0.375, 0.2128], ["As", 0.8858, 0.125, 0.2128], ["As", 0.6142, 0.875, 0.2128], ["As", 0.8858, 0.625, 0.2128], ["Al", 0.0, 0.25, 0.1702], ["In", 0.25, 0.0, 0.1702], ["Al", 0.0, 0.75, 0.1702], ["In", 0.25, 0.5, 0.1702], ["Al", 0.5, 0.25, 0.1702], ["In", 0.75, 0.0, 0.1702], ["Al", 0.5, 0.75, 0.1702], ["In", 0.75, 0.5, 0.1702], ["As", 0.1142, 0.125, 0.1277], ["As", 0.3858, 0.375, 0.1277], ["As", 0.1142, 0.625, 0.1277], ["As", 0.3858, 0.875, 0.1277], ["As", 0.6142, 0.125, 0.1277], ["As", 0.8858, 0.375, 0.1277], ["As", 0.6142, 0.625, 0.1277], ["As", 0.8858, 0.875, 0.1277], ["Al", 0.0004, 0.9996, 0.0845], ["In", 0.2471, 0.2524, 0.0848], ["Al", 0.9995, 0.5064, 0.0828], ["In", 0.2498, 0.7483, 0.086], ["Al", 0.5042, 0.9975, 0.0847], ["In", 0.7511, 0.2462, 0.0847], ["Al", 0.5026, 0.5, 0.0855], ["In", 0.7546, 0.7434, 0.083], ["As", 0.1151, 0.3817, 0.04], ["As", 0.3873, 0.1266, 0.044], ["As", 0.1172, 0.8734, 0.0422], ["As", 0.387, 0.6286, 0.0425], ["As", 0.6146, 0.3745, 0.0446], ["As", 0.8743, 0.1062, 0.0405], ["As", 0.6164, 0.8704, 0.0411], ["As", 0.8949, 0.6307, 0.0348], ["Al", 0.9809, 0.2506, 0.006], ["In", 0.2698, 0.9851, 0.0032], ["Al", 0.0071, 0.7794, 0.9898], ["In", 0.2745, 0.4887, 0.9976], ["Al", 0.4984, 0.2483, 0.9993], ["In", 0.7733, 0.9444, 0.9905], ["Al", 0.4819, 0.7653, 0.9969], ["In", 0.766, 0.4782, 0.9988], ["Mg", 0.1984, 0.753, 0.5307], ["N", 0.7121, 0.0661, 0.6178], ["Mg", 0.7152, 0.4234, 0.8124], ["Mg", 0.5224, 0.3277, 0.7788], ["Mg", 0.4464, 0.0091, 0.509], ["Mg", 0.1089, 0.1138, 0.5879], ["O", 0.22, 0.3226, 0.4793], ["O", 0.0808, 0.7152, 0.9529], ["Mg", 0.5513, 0.994, 0.9592], ["O", 0.3181, 0.7158, 0.6646], ["Mg", 0.6643, 0.7053, 0.9331], ["N", 0.578, 0.3134, 0.6701], ["Mg", 0.9842, 0.9915, 0.8608], ["O", 0.6576, 0.045, 0.7067], ["Mg", 0.9356, 0.1743, 0.7872], ["Mg", 0.4313, 0.605, 0.5602], ["Mg", 0.7934, 0.9445, 0.8196], ["Mg", 0.0936, 0.3863, 0.8715], ["O", 0.6453, 0.4761, 0.8593], ["O", 0.8905, 0.2842, 0.5183], ["Mg", 0.825, 0.0753, 0.6963], ["Mg", 0.9906, 0.6783, 0.6362], ["Mg", 0.9853, 0.3255, 0.5657], ["Mg", 0.1839, 0.6676, 0.7546], ["Mg", 0.2171, 0.3728, 0.7027], ["O", 0.4076, 0.3641, 0.8155], ["Mg", 0.1501, 0.1484, 0.9185], ["O", 0.3105, 0.0895, 0.521], ["O", 0.8318, 0.911, 0.6831], ["Mg", 0.6253, 0.113, 0.5695], ["Mg", 0.7055, 0.4241, 0.5751], ["O", 0.7182, 0.6792, 0.7292], ["Mg", 0.5449, 0.1774, 0.9095], ["O", 0.5922, 0.7066, 0.8045], ["O", 0.202, 0.0023, 0.9448], ["Mg", 0.0216, 0.8917, 0.5786], ["O", 0.5674, 0.7387, 0.8863], ["Mg", 0.6227, 0.4452, 0.7064], ["O", 0.0899, 0.0254, 0.6891], ["Mg", 0.3444, 0.8499, 0.761], ["O", 0.8879, 0.209, 0.6677], ["Mg", 0.6951, 0.1481, 0.8395], ["O", 0.4037, 0.3529, 0.98], ["Mg", 0.0009, 0.3586, 0.9398], ["Mg", 0.9396, 0.8347, 0.5063], ["Mg", 0.0173, 0.0333, 0.9576], ["Mg", 0.511, 0.4917, 0.963], ["Mg", 0.3441, 0.5922, 0.7084], ["Mg", 0.7445, 0.7088, 0.7846], ["N", 0.6727, 0.4448, 0.9486], ["O", 0.4152, 0.8898, 0.9767], ["O", 0.5344, 0.8599, 0.738], ["Mg", 0.485, 0.7346, 0.6681], ["Mg", 0.1208, 0.5619, 0.5725], ["Mg", 0.8005, 0.972, 0.5728], ["O", 0.8818, 0.8586, 0.8587], ["Mg", 0.4892, 0.0155, 0.7175], ["O", 0.1054, 0.8959, 0.5281], ["Mg", 0.8426, 0.8326, 0.9153], ["Mg", 0.3354, 0.2559, 0.8514], ["Mg", 0.6687, 0.1648, 0.7508], ["O", 0.6443, 0.0784, 0.4454], ["O", 0.2924, 0.768, 0.9098], ["O", 0.2692, 0.2938, 0.7483], ["O", 0.8353, 0.1649, 0.7434], ["Mg", 0.8568, 0.1621, 0.6144], ["O", 0.4009, 0.873, 0.8152], ["O", 0.0924, 0.177, 0.5329], ["Mg", 0.8147, 0.632, 0.6816], ["Mg", 0.7831, 0.5257, 0.7487], ["Mg", 0.6559, 0.6451, 0.6119], ["N", 0.2673, 0.6708, 0.5793], ["Mg", 0.0483, 0.5497, 0.4977], ["Mg", 0.6079, 0.9031, 0.886], ["Mg", 0.9938, 0.6147, 0.9194], ["O", 0.3225, 0.4417, 0.6552], ["Mg", 0.0522, 0.3122, 0.4933], ["O", 0.7122, 0.2015, 0.8944], ["Mg", 0.45, 0.0108, 0.8426], ["Mg", 0.4215, 0.2384, 0.6914], ["Mg", 0.767, 0.4753, 0.9], ["O", 0.1715, 0.8686, 0.7761], ["N", 0.8048, 0.453, 0.6965], ["O", 0.4476, 0.2988, 0.8918], ["O", 0.8684, 0.0989, 0.8335], ["N", 0.5867, 0.6152, 0.4577], ["Mg", 0.3427, 0.1572, 0.767], ["Mg", 0.8778, 0.194, 0.8839], ["Mg", 0.2361, 0.8088, 0.6205], ["N", 0.7799, 0.7945, 0.4836], ["Mg", 0.5587, 0.8702, 0.795], ["O", 0.0753, 0.2603, 0.6132], ["Mg", 0.6552, 0.6388, 0.8536], ["Mg", 0.9502, 0.7493, 0.7519], ["Mg", 0.135, 0.8145, 0.9073], ["N", 0.5814, 0.1635, 0.9668], ["Mg", 0.9815, 0.3884, 0.6401], ["Mg", 0.2551, 0.2471, 0.5289], ["Mg", 0.3058, 0.4674, 0.4803], ["O", 0.9364, 0.9973, 0.4768], ["O", 0.4419, 0.0831, 0.667], ["O", 0.9964, 0.0915, 0.9042], ["Mg", 0.7011, 0.9176, 0.6464], ["O", 0.8763, 0.8301, 0.5614], ["Mg", 0.9233, 0.1106, 0.5239], ["O", 0.2353, 0.0127, 0.6106], ["O", 0.4945, 0.0047, 0.5627], ["N", 0.0791, 0.5315, 0.6292], ["O", 0.1273, 0.1055, 0.4507], ["O", 0.6183, 0.4676, 0.7627], ["O", 0.1438, 0.4263, 0.8194], ["N", 0.6268, 0.9877, 0.8318], ["O", 0.9628, 0.4436, 0.4637], ["Mg", 0.4732, 0.3655, 0.5674], ["O", 0.1027, 0.1185, 0.785], ["O", 0.5312, 0.7323, 0.5358], ["O", 0.4178, 0.4637, 0.5245], ["O", 0.0638, 0.2048, 0.9664], ["O", 0.969, 0.3416, 0.7747], ["Mg", 0.1332, 0.298, 0.7798], ["O", 0.6155, 0.2834, 0.5549], ["Mg", 0.5413, 0.6365, 0.7515], ["O", 0.8786, 0.3321, 0.9795], ["Mg", 0.1224, 0.7777, 0.8253], ["O", 0.5093, 0.5759, 0.6935], ["O", 0.5245, 0.6653, 0.9623], ["Mg", 0.4891, 0.456, 0.6465], ["O", 0.928, 0.3511, 0.8885], ["N", 0.6841, 0.8875, 0.9395], ["Mg", 0.9049, 0.3156, 0.7206], ["O", 0.2995, 0.7222, 0.485], ["O", 0.0685, 0.8226, 0.6262], ["O", 0.0523, 0.6667, 0.7887], ["Mg", 0.9079, 0.6846, 0.8508], ["O", 0.8192, 0.8513, 0.7727], ["N", 0.3667, 0.5749, 0.86], ["Mg", 0.3301, 0.3584, 0.9257], ["O", 0.8246, 0.6432, 0.6204], ["Mg", 0.2251, 0.5973, 0.8989], ["O", 0.1379, 0.5735, 0.4489], ["N", 0.82, 0.6493, 0.9032], ["Mg", 0.675, 0.6727, 0.5092], ["Mg", 0.0531, 0.5386, 0.6926], ["Mg", 0.243, 0.3167, 0.6238], ["Mg", 0.4172, 0.7023, 0.8228], ["Mg", 0.3568, 0.0854, 0.5801], ["O", 0.7725, 0.5426, 0.5344], ["Mg", 0.8729, 0.662, 0.563], ["Mg", 0.7229, 0.2308, 0.5149], ["Mg", 0.599, 0.1354, 0.6576], ["N", 0.9288, 0.8908, 0.9654], ["N", 0.9769, 0.699, 0.6969], ["Mg", 0.3429, 0.917, 0.9238], ["O", 0.0735, 0.6859, 0.8726], ["O", 0.3321, 0.1127, 0.8234], ["O", 0.2123, 0.2768, 0.8919], ["Mg", 0.2056, 0.003, 0.8164], ["O", 0.1323, 0.9191, 0.8582], ["O", 0.0852, 0.4317, 0.5365], ["O", 0.4778, 0.9149, 0.4654], ["Mg", 0.7133, 0.2714, 0.9504], ["O", 0.3368, 0.2609, 0.5795], ["O", 0.4279, 0.4355, 0.4457], ["Mg", 0.4273, 0.6705, 0.9083], ["N", 0.7486, 0.0695, 0.5286], ["Mg", 0.5473, 0.441, 0.4863], ["O", 0.843, 0.3428, 0.6036], ["Mg", 0.4835, 0.4387, 0.8607], ["Mg", 0.8225, 0.4287, 0.4933], ["O", 0.688, 0.3432, 0.4748], ["O", 0.4716, 0.0095, 0.9017], ["O", 0.0308, 0.6677, 0.5349], ["O", 0.2467, 0.2229, 0.6709], ["O", 0.3381, 0.5246, 0.9404], ["Mg", 0.715, 0.8657, 0.7249], ["N", 0.5566, 0.5089, 0.5954], ["N", 0.8311, 0.5715, 0.8054], ["O", 0.4956, 0.1877, 0.7455], ["O", 0.3189, 0.0115, 0.735], ["Mg", 0.7531, 0.9725, 0.4804], ["Mg", 0.273, 0.0571, 0.6674], ["O", 0.6673, 0.2628, 0.8002], ["Mg", 0.9979, 0.8776, 0.6755], ["O", 0.0507, 0.3562, 0.6925], ["Mg", 0.9981, 0.5007, 0.7975], ["Mg", 0.3017, 0.4942, 0.8108], ["Mg", 0.4667, 0.7492, 0.4811], ["N", 0.5926, 0.7954, 0.6292], ["O", 0.0984, 0.4822, 0.9192], ["O", 0.1933, 0.5348, 0.7203], ["N", 0.3579, 0.6622, 0.7653], ["Mg", 0.1478, 0.0076, 0.7417], ["O", 0.9542, 0.0525, 0.5827], ["Mg", 0.1595, 0.0384, 0.5036], ["Mg", 0.7533, 0.3347, 0.6562], ["Mg", 0.2508, 0.5836, 0.6342], ["Mg", 0.5324, 0.8481, 0.5779], ["Mg", 0.0702, 0.1935, 0.6722]]}, "definitions": "The barrier for holes is the channel's valence edge less the insulator's, and that for electrons is the insulator's conduction edge less the channel's. By our own rule, the glass's valence edge passes over one filled level for every 20 anions, which in oxides usually puts it 0.2 to 0.7 eV under the highest, and with nitrogen can put it further. Its conduction edge passes over up to as many empty levels that are spread over fewer than ten atoms.", "run_times": ["r²SCAN and HSE06 on the channel's crystal in our DFT code (8 atoms): 322 s on 16 vCPUs (Intel Xeon).", "melt, quench and vibrations of the glass with PET-MAD, 6 runs (136 atoms): 2,658 to 3,147 s each on 4 vCPUs (AMD EPYC).", "r²SCAN relaxation of the glass in our DFT code, 6 runs (136 atoms): 67 to 724 s each on 16 vCPUs (AMD EPYC, Intel Xeon).", "levels of the glass in our DFT code, once with HSE06 and twice with dielectric-dependent PBE0, 6 runs (136 atoms): 313 to 885 s each on 16 vCPUs (AMD EPYC, Intel Xeon).", "melt and quench of the insulator on the channel with PET-MAD, 10 runs (286 atoms): 652 to 2,555 s each on 16 vCPUs (AMD EPYC, Intel Xeon).", "r²SCAN relaxation of the stack in our DFT code, 10 runs (286 atoms): 319 to 867 s each on 16 vCPUs (AMD EPYC, Intel Xeon)."]}